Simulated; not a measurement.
{"property": "migration barrier of a dopant or an impurity", "host": "SnO2", "host_structure": "rutile", "guest": "Cu", "defect": "interstitial Cu", "charge": 2, "unpaired_electrons": 1, "choice_of_charge": "A rough first look in r²SCAN tried the charges +2, +1 and 0, and set aside 0, for which it had no lowest form that held its carriers. This one was taken as the lowest of the rest over part of the gap. It needn't be the stable one at a given Fermi level.", "definition": "The highest point of the lowest path that was found on which the guest can travel without end in at least one direction, counted from the defect's lowest form (a form is a relaxed local minimum), at a fixed charge and spin. As for diffusion in equilibrium, the path needn't pass through that form, though a guest that starts there has to get out of it first. The guest may take a host atom's site while that atom stays beside it (within 3.3 Å for the lowest form, unless the path has a lower one, and about 4.7 Å on the way, or 0.3 Å more in the larger cell). It leaves out the energy to form the defect, and any trapping at others.", "method": "Plane-wave PAW DFT in our DFT code, on the host's r²SCAN lattice, with the supercell fixed and all atoms free. Forms were relaxed from many starts and joined by climbing-image elastic bands, in r²SCAN at 420 eV, in 72 sites with one mean-value k-point. The search then went on from its low forms and hops in 270 sites with one mean-value k-point. In all it took 53 relaxations and 22 bands in r²SCAN. r²SCAN's barrier is from single points on the deciding structures, at 520 eV with 2×2×2 k-points. HSE06's adds to each of those the change from r²SCAN to HSE06 in the 72-site cell, where both relaxed the forms and the bands. HSE06 had no search of its own. The number of unpaired electrons was held, and a path on which it changes could be lower. A charged cell has a uniform background, and no correction, which would nearly cancel in a barrier. There is no zero-point, thermal, spin–orbit or added dispersion term.", "known_errors": "Against measured barriers of interstitials, r²SCAN missed 13 in covalent semiconductors, mostly silicon, by 0.11 eV on average (at worst 0.75 too low); 5 of H, Li and He in TiO₂, SnO₂ and In₂O₃ by 0.42 eV on average (at worst 1.15 too low); and 10 loosely measured ones, most in nitrides, by 0.43 eV on average (at worst 1.15 too low). HSE06 did about as well. None was of a halogen or in HfO₂, ZrO₂ or Al₂O₃, and a measured barrier can include trapping or be along a harder direction. The search can miss a lower form or path. A second one, with other random starts and twice the effort, moved 3 of 97 barriers by over 0.1 eV. VASP, on the same structures, came within 0.02 eV of 18 r²SCAN barriers of closed-shell defects in hosts with a gap, on average, and 0.11 at worst.", "migration_barrier_eV": {"r2SCAN": 0.32, "HSE06": 0.29}, "r2SCAN_barrier_is_for_travel": "along [0 0 1]", "directions": {"about": "These are r²SCAN's as relaxed, and those by extent count from form A. Directions and planes are in the conventional cell, and stand for their equivalents, which together may span more dimensions than one path does. All but the lowest had a lighter search, and so are upper bounds.", "r2SCAN_barriers_by_extent_of_travel_eV": {"along [0 0 1]": 0.32, "in all three dimensions": 1.95}}, "path": {"about": "Structures and energies here are r²SCAN's as relaxed, before the final single points, and energies count from form A. A letter stands for all of a form's copies by symmetry, and a hop may be taken either way. Up to five of the lowest forms are listed, with those on the path. Other atoms than those named may lie well off their sites.", "forms": {"A": {"r2SCAN_energy_eV": 0.0, "is": "Cu between the sites. Nearest to the guest are 2 O at 1.84 Å and 4 O at 2.21 to 2.22 Å."}}, "hops": [{"hop": 1, "between": ["A", "A"], "largest_moves": "Cu by 1.6 Å", "r2SCAN_energies_along_it_eV": [0.0, 0.14, 0.32, 0.14, 0.0], "is_the_highest": true}], "a_sequence_of_hops_that_repeats": [1], "at_the_highest_saddle": "Nearest to the guest are 4 O at 1.91 Å."}, "r2SCAN_as_relaxed_by_sites_in_the_supercell_eV": {"72": 0.32, "270": 0.32, "72, for the larger cell's form and saddle": 0.32}, "structures": {"about": "The cells are the host's r²SCAN ones. The atoms are those within 4.5 Å of the guest, in Å from it, as r²SCAN relaxed them. The saddle needn't lie beside the lowest form.", "space_group": "P4_2/mnm (136)", "conventional_cell_ang": [[4.76, 0.0, 0.0], [0.0, 4.76, 0.0], [0.0, 0.0, 3.2]], "supercell_ang": [[14.28, 0.0, 0.0], [0.0, 14.28, 0.0], [0.0, 0.0, 16.002]], "lowest_form": ["Cu 0.00 0.00 0.00", "O 1.01 1.54 0.00", "O -1.01 -1.54 0.00", "O 1.39 -0.86 -1.49", "O -1.39 0.86 -1.49", "O -1.39 0.86 1.49", "O 1.39 -0.86 1.49", "Sn 2.65 0.02 0.00", "Sn -2.65 -0.02 0.00", "Sn -0.02 2.49 -1.63", "Sn 0.02 -2.49 -1.63", "Sn -0.02 2.49 1.63", "Sn 0.02 -2.49 1.63", "O -0.93 3.32 0.00", "O 0.93 -3.32 0.00", "O 0.90 1.47 -3.17", "O -0.90 -1.47 -3.17", "O 0.90 1.47 3.17", "O -0.90 -1.47 3.17", "O 3.34 0.93 -1.64", "O -3.34 -0.93 -1.64", "O 3.34 0.93 1.64", "O -3.34 -0.93 1.64", "Sn 2.36 0.00 -3.20", "Sn -2.36 0.00 -3.20", "Sn -2.36 0.00 3.20", "Sn 2.36 0.00 3.20", "O -3.90 1.51 0.00", "O 3.90 -1.51 0.00", "O 1.46 3.87 -1.60", "O -1.46 -3.87 -1.60", "O 1.46 3.87 1.60", "O -1.46 -3.87 1.60"], "highest_saddle": ["Cu 0.00 0.00 0.00", "O 1.49 -0.98 0.70", "O 0.98 1.49 -0.70", "O -1.49 0.98 0.70", "O -0.98 -1.49 -0.70", "Sn 0.02 -2.61 0.85", "Sn 2.61 0.02 -0.85", "Sn -2.61 -0.02 -0.85", "Sn -0.02 2.61 0.85", "O -0.88 -1.45 2.33", "O 0.88 1.45 2.33", "O -1.45 0.88 -2.33", "O 1.45 -0.88 -2.33", "Sn 2.39 0.02 2.40", "Sn -2.39 -0.02 2.40", "Sn 0.02 -2.39 -2.40", "Sn -0.02 2.39 -2.40", "O 3.33 0.92 0.81", "O -3.33 -0.92 0.81", "O 0.92 -3.33 -0.81", "O -0.92 3.33 -0.81", "O 0.96 -3.33 2.45", "O -0.96 3.33 2.45", "O -3.33 -0.96 -2.45", "O 3.33 0.96 -2.45", "O 1.49 3.91 0.81", "O -3.91 1.49 -0.81", "O 3.91 -1.49 -0.81", "O -1.49 -3.91 0.81", "O -1.44 0.90 3.98", "O 1.44 -0.90 3.98", "O -0.90 -1.44 -3.98", "O 0.90 1.44 -3.98"]}, "warnings_in_any_run_including_those_set_aside": {"cutoff_below_recommended": "The cutoff of 420 eV is below the recommended 500 eV.", "lost_moment": "An atom or the cell lost its initial magnetic moment.", "changed_spin": "The magnetic moment of an atom or the cell changed by 0.3 Bohr magnetons between two SCF runs.", "changed_orbitals": "An atom's p, d or f electrons moved to other orbitals or atoms between two SCF runs.", "neb_electronic_states": "The barrier may be based on energies from two different electronic states."}, "run_times": ["a first look at one charge, with several r²SCAN relaxations side by side, in our DFT code (73 atoms): 343 s on 16 vCPUs (AMD EPYC).", "a stretch of the search, which is many r²SCAN relaxations and elastic bands, in our DFT code (73 atoms): 2,909 s on 16 vCPUs (AMD EPYC).", "r²SCAN single point, in our DFT code, 2 runs (73 atoms): 17 to 27 s each on 16 vCPUs (AMD EPYC).", "a stretch of the search, which is many r²SCAN relaxations and elastic bands, in our DFT code (271 atoms): 4,338 s on 32 vCPUs (AMD EPYC).", "r²SCAN single point, at the higher cutoff and on the finer mesh, in our DFT code, 2 runs (271 atoms): 797 to 938 s each on 16 vCPUs (AMD EPYC).", "relaxations in r²SCAN and then in HSE06, in our DFT code (73 atoms): 187 s on 16 vCPUs (AMD EPYC).", "elastic bands in r²SCAN and then in HSE06, with their ends' relaxations, in our DFT code (73 atoms): 646 s on 16 vCPUs (AMD EPYC).", "HSE06 single point, in our DFT code (73 atoms): 113 s on 16 vCPUs (AMD EPYC)."]}